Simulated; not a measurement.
{"formula": "Li4Sn3Se8", "space_group": "R-3m", "property": "effective masses", "method": {"name": "r²SCAN without spin–orbit coupling or phonons, as the bare bands' conductivity masses, averaged over each edge's carriers at 300 K", "program": "The DFT code and BoltzTraP2 26.3.1", "known_error": "In our tests against HSE06 with spin–orbit coupling, r²SCAN's mean masses were 8% off for the electrons of 12 semiconductors and 13% off for the holes of nine, which were mostly too light."}, "notes": ["A carrier's mass is the harmonic mean over directions.", "The distance to the next band is the least at one k-point, among the states within 0.1 eV of the edge.", "Spin–orbit coupling on its heavy atoms can change the masses markedly.", "Coordinates of k are in the reciprocal axes of the conventional cell."], "caution": "Some of these results are doubtful; see the notes after them.", "values": {"electron_mass_mₑ": 0.47, "electron_masses_by_direction_mₑ": {"in the ab plane": 0.46, "along c": 0.5}, "electron_density_of_states_mass_mₑ": 0.78, "effective_density_of_conduction_states_at_300_K_per_cm3": 1.7e+19, "conduction_bottom_at": "Γ", "distance_to_the_next_conduction_band_eV": 0.0, "hole_mass_mₑ": 1.2, "hole_masses_by_direction_mₑ": {"in the ab plane": 0.91, "along c": 3.0}, "hole_density_of_states_mass_mₑ": 6.2, "effective_density_of_valence_states_at_300_K_per_cm3": 3.9e+20, "valence_top_at": "near k = (0, 0.33, 0.67)", "distance_to_the_next_valence_band_eV": 0.0}, "structure": {"cell": {"a": 7.771, "c": 20.272}, "sites": [["Li", "3a", 0, 0, 0], ["Li", "3b", 0, 0, 0.5], ["Li", "6c", 0, 0, 0.3683], ["Sn", "9d", 0.5, 0, 0.5], ["Se", "6c", 0, 0, 0.2432], ["Se", "18h", 0.1602, 0.8398, 0.0897]], "relaxed_in": "r²SCAN", "starting_structure": "a calculated one from the Alexandria database"}, "ground_state": {"method": "r²SCAN", "program": "dft", "energy_above_hull_meV_per_atom": 36, "magnetic_order": "none"}, "notes_on_the_results": {"notes": ["Two bands meet at the conduction bottom, to within 5 meV.", "HSE06 puts the valence top near k = (0.4, 0, 1), so the holes' masses may differ from these.", "The remaining notes are on the crystal's structure and ground state.", "At its size, the gap in r²SCAN is typically 20 to 40% too narrow, by our tests, and can be under half the real one."]}, "run_times": {"this_property": ["r²SCAN single point with band energies, 2 runs (15 atoms, 4×4×4 k-mesh): 10 s (bands at 1 k-point) and 28 s (bands at 24 k-points) on 4 vCPUs (Intel Xeon).", "r²SCAN single point with band energies, 5 runs (15 atoms, 4×4×4 k-mesh): from 15 s (bands at 154 k-points) to 31 s (bands at 320 k-points) on 16 vCPUs (Intel Xeon), summing to 2.1 min.", "BoltzTraP2, band interpolation and Boltzmann transport (15 atoms, 9 bands, 655 irreducible k-points): 19 s on 4 vCPUs (Intel Xeon).", "Together these used 38 vCPU-minutes."]}}